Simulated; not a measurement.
{"formula": "Ba2IrN2", "space_group": "I4/mmm", "property": "Mössbauer parameters", "of": {"nucleus": "193Ir"}, "method": {"name": "r²SCAN", "program": "dft", "known_error": "These runs use the DFT code's usual PAW data, as the ground state did."}, "notes": ["The hyperfine field rests on the calculated magnetic order, leaves out its orbital and dipolar parts, which can be as large, and isn't given as a value. It has hardly been tested at this nucleus, and may be several times off.", "Spin–orbit coupling is left out, which can move the gradients at and beside Ir. In our tests it moved some heavy elements' by next to nothing, and Bi's in Bi₂Se₃ by over half.", "The gradients are those of the magnetic state, whose order, uneven filling of the orbitals or slight distortion can give a site a gradient or an asymmetry that the structure's symmetry forbids."], "caution": "The crystal's structure or ground state is in some doubt; see the notes after the results.", "structure": {"cell": {"a": 4.19, "c": 12.852}, "sites": [["Ba", "4e", 0, 0, 0.3592], ["Ir", "2a", 0, 0, 0], ["N", "4e", 0, 0, 0.1426]], "relaxed_in": "r²SCAN", "starting_structure": "a calculated one, made by putting other elements into a structure from the Materials Project or the Crystallography Open Database and relaxing it with the learned potential PET-OMat"}, "values": {"sites": {"Ir": {"isomer_shift_mm_per_s": 3.09, "quadrupole_splitting_mm_per_s": -11.68, "Vzz_1e21_V_per_m2": -75.8, "asymmetry": 0, "Vzz_axis": "along c (towards a neighbouring N)", "contact_hyperfine_field_T": null}}}, "ground_state": {"method": "r²SCAN", "program": "dft", "energy_above_hull_meV_per_atom": 33, "magnetic_order": "ferromagnetic"}, "notes_on_the_results": {"notes": ["The parameters are for atoms at rest. Velocities are for the γ ray of 73 keV. The splitting has the sign of eQVzz, for the ground level's tabulated quadrupole moment Q of +751 mb (Stone, IAEA, INDC(NDS)-0833, 2021).", "At Ir the calculation gives a contact hyperfine field of −9.2 T, counted as positive along the crystal's net spin moment.", "By Löwdin's projections in the DFT code, Ir's d orbitals hold 7.52 electrons, and dxy + dx²−y² − (dxz + dyz)/2 − dz² is +1.18, with z along the axis of Vzz. These counts move charge from anions to cations, so they compare only between sites with like neighbours, and to about 0.03 electron. A positive imbalance makes Vzz more positive, but uneven p orbitals, which aren't counted, often outweigh it.", "The isomer shift is against Ir metal, from the density at the nucleus by a straight line that is fitted to the measured shifts of 7 sites. So few sites make the known error itself unsure, and five of them are complex ions, which we calculated in salts of our own choice.", "The remaining notes are on the crystal's structure and ground state.", "DFT often gives a metal weak moments that the real one lacks, so this one's may not be real."]}, "run_times": {"this_property": ["r²SCAN single point with electric field gradients (5 atoms, 4,000 k-points, spin-polarised): 52 s on 4 vCPUs (Intel Xeon).", "r²SCAN single point with electric field gradients on a coarser k-mesh as a check (5 atoms, 1,728 k-points, spin-polarised): 66 s on 4 vCPUs (Intel Xeon).", "r²SCAN single point (5 atoms, 800 k-points, spin-polarised): 30 s on 4 vCPUs (AMD EPYC).", "Together these used 9.9 vCPU-minutes."]}}